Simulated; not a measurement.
{"formula": "BiCuP2Se6", "space_group": "P-31c", "property": "refractive index and optical absorption", "method": {"name": "r²SCAN+rVV10 by independent particles, moved to HSE06's gap, without excitons, local fields, phonons or spin–orbit coupling", "program": "dft", "known_error": "In our tests on 54 crystals with direct gaps over 1.2 eV, it missed the refractive index measured below the gap by 3% on average, while Abbe numbers were about a quarter too high, and absorption near the edge was often only half the measured."}, "notes": ["Local fields would lower the index and the absorption most for light polarised perpendicular to its layers. In our tests on four layered semiconductors, that index less the one within the layers was 0.2 to 0.6 too high, so a large birefringence may be half the real one, and a small one many times too small or of the wrong sign. If p, d or f levels of Bi form a band edge, spin–orbit coupling mixes them, which can shrink the spread between polarisations.", "The onsets share the error of HSE06's gap. In our tests on 56 compounds of Tl, Pb or Bi, HSE06 without spin–orbit coupling missed the measured gap by 0.5 eV on average, and was usually too wide.", "The remaining notes are on the crystal's structure and ground state.", "The ground state's band edges weren't searched for again with spin–orbit coupling, so its gap with that may be too wide. The ground state's two gaps alone don't show whether spin–orbit coupling has inverted the bands.", "r²SCAN+rVV10 puts Cu's and Ag's filled d levels too high, so such a compound's gap is typically 0.6 to 1.1 eV too narrow, and can close.", "With spin–orbit coupling a gap in r²SCAN+rVV10 is usually too narrow, unless the bands are inverted, so it needn't be nearer the real one than the gap without."], "caution": "Some of these results are doubtful; see the notes after them.", "values": {"refractive_index_at_long_wavelengths": 3.13, "electronic_permittivity": 9.81, "refractive_index_at_589_nm": 4.03, "refractive_index_at_589_nm_by_polarisation": {"across c": 4.32, "along c": 3.38}, "birefringence_at_long_wavelengths": 0.57, "birefringence_at_589_nm": 0.941, "abbe_number": null, "onset_of_direct_absorption_at_1_per_μm_eV": 1.8, "onset_above_band_gap_eV": 0.12, "onset_of_direct_absorption_at_10_per_μm_eV": 2.14, "direct_absorption_at_589_nm_per_μm": 7.9, "efficiency_of_an_ideal_solar_cell_0.5_μm_thick_by_direct_absorption_percent": 24.4}, "structure": {"cell": {"a": 6.539, "c": 13.308}, "sites": [["Bi", "2c", "1/3", "2/3", 0.25], ["Cu", "2a", 0, 0, 0.25], ["P", "4f", "1/3", "2/3", 0.6649], ["Se", "12i", 0.0299, 0.3261, 0.6203]], "relaxed_in": "r²SCAN+rVV10", "starting_structure": "a calculated one from the Materials Project"}, "ground_state": {"method": "r²SCAN+rVV10", "program": "dft", "energy_above_hull_meV_per_atom": 18, "magnetic_order": "none"}, "notes_on_the_results": {"notes": ["Every transition is moved up by 0.76 eV, which makes the least direct gap 1.75 eV, as in HSE06. The band gap in HSE06 is 1.69 eV, and without phonons nothing is absorbed between the two.", "The transition across r²SCAN+rVV10's least direct gap, at Γ, is allowed: its Kane energy 2|p|²/m is 1.70 eV, as a mean over polarisations (2.6 across c and 0.00 along c). That is summed over the 2 transitions within about 0.03 eV of the lowest.", "Some polarisation reaches 1 per μm at 1.78 eV, and at 2.06 eV all of them do, a spread of 0.28 eV. By axis, it is first reached at 1.78 eV across c and 2.06 eV along c.", "Up to 9 eV, the mean ε₂, smoothed, has peaks of 9.4 at 3.2 eV and 16 at 4.6 eV.", "Light of 589 nm lies above the direct gap, so the index there is the real part of a complex one, which we haven't tested and which can change fast with the wavelength. The mean index rises by 0.0054 from 656 to 486 nm, for an Abbe number of 563.7, which doesn't count, since the crystal absorbs at or near those wavelengths.", "Sunlight (AM1.5G) offers 22.8 mA/cm² above the band gap of 1.69 eV, of which a film 500 nm thick on a mirror, with no reflection at its front, absorbs 19.1 by direct transitions. With only the radiative loss of a perfect absorber with that gap, a film's efficiency would be 24.4%.", "Spin–orbit coupling, which is left out, narrows the least direct gap by 0.36 eV, and may move the onsets by as much. The absorption at 589 nm could then be much stronger. A solar cell's efficiency could be far from this one.", "The remaining notes are on the crystal's structure and ground state.", "Another structure of this formula, a measured one (COD 4327329) in space group R-3, lies 12 meV per atom below the crystal."]}, "run_times": {"this_property": ["HSE06 single point with band energies (20 atoms, 32 k-points, bands at 3 k-points): 77 s on 16 vCPUs (AMD EPYC).", "r²SCAN+rVV10 single point with independent-particle optics (20 atoms, 75 k-points, 90 empty bands): 18 min on 4 vCPUs (AMD EPYC).", "r²SCAN+rVV10 single point with independent-particle optics (20 atoms, 75 k-points, 1 k-point for the optics, 30 empty bands): 27 s on 16 vCPUs (AMD EPYC).", "Together these used 1.7 vCPU-hours."]}}